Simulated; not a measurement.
{"formula": "C11H11FN2OS", "space_group": "P-1", "property": "effective masses", "method": {"name": "r²SCAN+rVV10 without spin–orbit coupling or phonons, as the bare bands' conductivity masses, averaged over each edge's carriers at 300 K", "program": "The DFT code and BoltzTraP2 26.3.1"}, "notes": ["A carrier's mass is the harmonic mean over directions.", "The distance to the next band is the least at one k-point, among the states within 0.1 eV of the edge.", "A density-of-states mass gives the effective density of states at 300 K, and can lie under the conductivity mass where a band isn't parabolic.", "Values are capped at 50 mₑ. A heavier mass is only rough, and the interpolation's noise can make it far too light.", "Coordinates of k are in the reciprocal axes of the conventional cell.", "The remaining notes are on the crystal's structure and ground state.", "In a crystal of molecules, the gap in r²SCAN+rVV10 was typically 35 to 45% narrower than by G₀W₀ in our tests."], "values": {"electron_mass_mₑ": 4.7, "electron_masses_by_direction_mₑ": {"at 3° from a": 2.3, "at 9° from b": 5.4, "normal to the ab plane": "over 50"}, "electron_density_of_states_mass_mₑ": 4.8, "effective_density_of_conduction_states_at_300_K_per_cm3": 2.6e+20, "conduction_bottom_at": "zone-boundary point k = (0, 0.5, −0.5)", "distance_to_the_next_conduction_band_eV": 0.01, "hole_mass_mₑ": 29, "hole_masses_by_direction_mₑ": {"at 16° from b": 14, "at 20° from the normal to the bc plane": 36, "at 3° from the normal to the ab plane": "over 50"}, "hole_density_of_states_mass_mₑ": 14, "effective_density_of_valence_states_at_300_K_per_cm3": 1.4e+21, "valence_top_at": "Γ", "distance_to_the_next_valence_band_eV": 0.05}, "structure": {"cell": {"a": 6.263, "b": 8.791, "c": 10.723, "alpha": 112.39, "beta": 93.57, "gamma": 101.83}, "sites": [["C", "2i", 0.0335, 0.2167, 0.2963], ["C", "2i", 0.025, 0.207, 0.5194], ["C", "2i", 0.024, 0.9662, 0.8029], ["C", "2i", 0.0699, 0.7502, 0.3506], ["C", "2i", 0.0888, 0.7988, 0.032], ["C", "2i", 0.1374, 0.9665, 0.1264], ["C", "2i", 0.1241, 0.2993, 0.9901], ["C", "2i", 0.2371, 0.0692, 0.8286], ["C", "2i", 0.2544, 0.683, 0.5674], ["C", "2i", 0.2892, 0.2373, 0.9227], ["C", "2i", 0.3135, 0.7614, 0.3738], ["H", "2i", 0.0212, 0.3795, 0.7166], ["H", "2i", 0.0189, 0.7043, 0.7512], ["H", "2i", 0.0361, 0.8356, 0.3051], ["H", "2i", 0.2114, 0.7451, 0.9747], ["H", "2i", 0.2114, 0.2621, 0.3297], ["H", "2i", 0.3028, 0.047, 0.1454], ["H", "2i", 0.3638, 0.0187, 0.7736], ["H", "2i", 0.3741, 0.7026, 0.2784], ["H", "2i", 0.408, 0.8941, 0.4235], ["H", "2i", 0.4533, 0.3197, 0.9432], ["H", "2i", 0.4814, 0.6174, 0.4478], ["O", "2i", 0.1861, 0.1486, 0.5009], ["N", "2i", 0.0749, 0.7557, 0.5826], ["N", "2i", 0.352, 0.6725, 0.4593], ["S", "2i", 0.3491, 0.6135, 0.6818], ["F", "2i", 0.1736, 0.4631, 0.0816]], "relaxed_in": "r²SCAN+rVV10", "starting_structure": "a measured one from the Crystallography Open Database"}, "ground_state": {"method": "r²SCAN+rVV10", "program": "dft", "energy_above_hull_meV_per_atom": 218, "magnetic_order": "none"}, "notes_on_the_results": {"notes": ["Electrons, whose edge lies at the zone-boundary point k = (0, 0.5, −0.5): 2.28 mₑ at 3° from a, 5.40 at 9° from b and 53 normal to the ab plane, with a harmonic mean of 4.67. Their density-of-states mass, with all bands and valleys, is 4.80 mₑ. At the edge's own wavevector, the next band lies 0.22 eV higher. Among the states within 0.1 eV of the edge, that vertical distance falls to about 0.01 eV.", "Holes, whose edge lies at Γ: 13.8 mₑ at 16° from b, 35.5 at 20° from the normal to the bc plane and 260 at 3° from the normal to the ab plane, with a harmonic mean of 28.7. Their density-of-states mass, with all bands and valleys, is 14.3 mₑ. At the edge's own wavevector, the next band lies 0.14 eV lower. Among the states within 0.1 eV of the edge, that vertical distance falls to about 0.05 eV.", "The remaining notes are on the crystal's structure and ground state.", "Its volume ends 8% smaller than in the measured structure from which it began. The calculation leaves out thermal and zero-point expansion."], "on_the_method": {"known_error": "We have no test on crystals of molecules or on bands as narrow as its electrons' and holes', whose masses depend strongly on the functional, and whose real carriers often hop as small polarons."}}, "run_times": {"this_property": ["r²SCAN+rVV10 single point with band energies, 5 runs (54 atoms, 24 k-points): from 17 s (bands at 20 k-points) to 53 s (bands at 320 k-points) on 16 vCPUs, summing to 2.8 min.", "BoltzTraP2, band interpolation and Boltzmann transport (54 atoms, 5 bands, 339 irreducible k-points): 4 s on 4 vCPUs (AMD EPYC).", "Together these used 45 vCPU-minutes."]}}